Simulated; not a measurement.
{"formula": "Cu2As2O7", "space_group": "C2/c", "property": "electric field gradients and quadrupole couplings", "method": {"name": "r²SCAN", "program": "dft", "known_error": "In our tests on 74 crystals, none a known magnet or with a U, 83 quadrupole couplings lay typically 10% from the measured ones, but small ones can be far off, and in four salts with nearly degenerate d orbitals Fe's Mössbauer splittings were mostly 1.6 to 3 times too large."}, "notes": ["The gradients are for atoms at rest. Vzz is the tensor's principal value of largest size. A coupling is the size of eQVzz/h, for the isotope's tabulated quadrupole moment Q (Stone, IAEA, INDC(NDS)-0833, 2021). A site's number counts its element's sites in the structure's order.", "The gradients are those of the magnetic state, whose order, uneven filling of the orbitals or slight distortion can give a site a gradient or an asymmetry that the structure's symmetry forbids. Where it makes a site's atoms differ, the largest is given. An NQR line leaves out the hyperfine field of that order, which would split it.", "The remaining notes are on the crystal's structure and ground state.", "r²SCAN can choose the wrong magnetic order, or give one to a crystal that really has none."], "caution": "The crystal's structure or ground state is in some doubt; see the notes after the results.", "values": {"sites": {"Cu": {"Vzz_1e21_V_per_m2": -16.6, "asymmetry": 0.43, "Vzz_axis": "at 74° to its shortest bond (to O)", "isotope": "63Cu", "quadrupole_coupling_size_MHz": 88.2, "highest_NQR_line_MHz": 45.4}, "As": {"Vzz_1e21_V_per_m2": 11.9, "asymmetry": 0.38, "isotope": "75As", "quadrupole_coupling_size_MHz": 89.6, "highest_NQR_line_MHz": 45.8}, "O1": {"Vzz_1e21_V_per_m2": 16.0, "asymmetry": 0.45, "isotope": "17O", "quadrupole_coupling_size_MHz": 9.89, "highest_NQR_line_MHz": 2.86}, "O2": {"Vzz_1e21_V_per_m2": 12.6, "asymmetry": 0.73, "isotope": "17O", "quadrupole_coupling_size_MHz": 7.78, "highest_NQR_line_MHz": 2.15}, "O3": {"Vzz_1e21_V_per_m2": 15.2, "asymmetry": 0.38, "isotope": "17O", "quadrupole_coupling_size_MHz": 9.43, "highest_NQR_line_MHz": 2.75}, "O4": {"Vzz_1e21_V_per_m2": 13.5, "asymmetry": 0.72, "isotope": "17O", "quadrupole_coupling_size_MHz": 8.38, "highest_NQR_line_MHz": 2.32}}}, "structure": {"cell": {"a": 7.385, "b": 8.224, "c": 9.829, "beta": 112.04}, "sites": [["Cu", "8f", 0.0333, 0.1836, 0.49], ["As", "8f", 0.1945, 0.4854, 0.7062], ["O", "4e", 0, 0.5849, 0.25], ["O", "8f", 0.1136, -0.0001, 0.6306], ["O", "8f", 0.1575, 0.3413, 0.1151], ["O", "8f", 0.2322, 0.3312, 0.6086]], "relaxed_in": "r²SCAN", "starting_structure": "a measured one from the Crystallography Open Database"}, "ground_state": {"method": "r²SCAN", "program": "dft", "energy_above_hull_meV_per_atom": 1, "magnetic_order": "antiferromagnetic"}, "notes_on_the_results": {"notes": ["By Löwdin's projections, Cu's d orbitals hold 9.24 electrons, and dxy + dx²−y² − (dxz + dyz)/2 − dz² is −0.64, with z along the axis of Vzz. These counts move charge from anions to cations, so they compare only between sites with like neighbours, and to about 0.03 electron. A positive imbalance makes Vzz more positive, but uneven p orbitals, which aren't counted, often outweigh it.", "The remaining notes are on the crystal's structure and ground state.", "Without a U, the gap in r²SCAN of a compound with moments on an open d shell can be several times too narrow."]}, "run_times": {"this_property": ["r²SCAN single point with electric field gradients (44 atoms, 72 k-points, spin-polarised): 43 s on 16 vCPUs (AMD EPYC).", "r²SCAN single point (44 atoms, 72 k-points, spin-polarised): 53 s on 16 vCPUs (AMD EPYC).", "Together these used 26 vCPU-minutes."]}}